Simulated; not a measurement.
{"formula": "Zr3Ir2PdIn2Al", "space_group": "Amm2", "property": "optical response and colour of a metal", "method": {"name": "r²SCAN", "program": "dft", "known_error": "In our tests on 21 metals, its reflectance near 633 nm missed the measured one by 4 percentage points in the median, but by 19 to 28 in copper, TiN and AuAl₂, and in an earlier test by 38 in VN."}, "notes": ["The spectrum is that of independent particles, without local fields or spin–orbit coupling. The free electrons' damping isn't calculated, but taken as 0.1 eV. The transitions between bands are smeared by 0.1 eV, and their lifetimes, which would smooth peaks and dips, are left out.", "A reflectance is a flat surface's at normal incidence, and the colour is that of its mirror reflection in daylight. They and ε are means over polarisations. The film is free-standing and has that mean ε, and the sunlight is AM1.5G. The sphere is far smaller than the wavelength, and a value for a range is a mean over photon energy.", "The lowest plasmon is taken as the first energy at which ε₁ rises through zero with an ε₂ under 2, or under 5 if that zero is sharp. The strongest peak of energy loss can lie far higher. Over 8 eV ε₁ often grazes zero, so the plasmon can be many eV wide, and another zero could have counted. Its energy hasn't been tested against measurement."], "caution": "Some of these results are doubtful; see the notes after them.", "structure": {"cell": {"a": 3.389, "b": 13.134, "c": 7.493}, "sites": [["Zr", "2a", 0, 0, 0], ["Zr", "4d", 0, 0.1967, 0.3828], ["Ir", "4e", 0.5, 0.1614, 0.1013], ["Pd", "2a", 0, 0, 0.567], ["In", "4e", 0.5, 0.1336, 0.7252], ["Al", "2b", 0.5, 0, 0.3191]], "relaxed_in": "r²SCAN", "starting_structure": "a calculated one from the Open Quantum Materials Database"}, "values": {"unscreened_plasma_energy_of_free_electrons_eV": 2.8, "least_unscreened_plasma_energy_over_polarisations_eV": 1.16, "polarisation_of_plasmon_and_onset": "along a", "lowest_plasmon_eV": 14.78, "interband_onset_eV": null, "reflectance_percent": {"450 nm": 52, "550 nm": 54, "633 nm": 54, "650 nm": 54}, "permittivity_at_633_nm": {"ε1": 7.0, "ε2": 26}, "interband_ε2": {"0.5 eV": 33, "0.75 eV": 24, "1 eV": 20, "1.25 eV": 31, "1.5 eV": 27, "2 eV": 25, "3 eV": 15, "5 eV": 11}, "colour_CIELAB": {"L*": 78, "a*": 0, "b*": 1, "C*": 1}, "sunlight_absorbed_by_an_opaque_piece_percent": 45, "daylight_through_a_10_nm_film_percent": 19, "width_of_hyperbolic_range_eV": 0.03, "absorption_of_a_small_sphere_in_water_um2_per_um3": {"400 to 700 nm": 12, "700 to 1350 nm": 4.1}, "mean_interband_ε2_from_800_to_2500_nm": 26}, "ground_state": {"method": "r²SCAN", "program": "dft", "energy_above_hull_meV_per_atom": 0, "magnetic_order": "none"}, "notes_on_the_results": {"notes": ["The free electrons' plasma energy is 2.80 eV (4.5 along a, 1.4 along b and 1.2 along c). The plasmon is given for light polarised along a, where the crystal conducts best. That polarisation's ε₁ first rises through zero at 1.14 eV, but with an ε₂ of 19 that is too damped to count as a plasmon. The lowest zero that is sharp, or has little loss, is the plasmon at 14.78 eV.", "Up to 8 eV, the mean ε₂ of the transitions between bands has a local peak of 31 at 1.3 eV. For light polarised along a, the ε₂ of the transitions between bands is already over 1 at 0.3 eV, the lowest energy that is looked at, so no onset is given. A clear window, in which it stays under 1 just above the plasmon, is looked for only where the plasmon lies under 5 eV.", "At 633 nm, depending on the polarisation, it reflects 51% along a, 56% along b and 56% along c, a contrast of 5 points.", "The absorption of a small sphere of it in water has no strong, clear peak between 0.5 and 5 eV, but rises to 45 μm² per μm³ by 5 eV. The sphere's plasmon needs ε₁ near −3.5 and a small ε₂.", "From 0.3 eV, the lowest energy that is looked at, to 1.13 eV, ε₁ is negative for one polarisation and positive for another, and that is the widest of several such stretches. But to count as hyperbolic it has to be larger in size than ε₂ in both, and no such range is 0.05 eV wide. Within that stretch it comes nearest at 0.30 eV, where ε is −152 + 134i along a, 18 + 31i along b and 32 + 24i along c.", "Its free electrons move almost only along one direction. Such a metal often opens a gap by a Peierls distortion, which needs a larger cell or less symmetry than the relaxation allows."]}, "run_times": {"this_property": ["r²SCAN single point with independent-particle optics (9 atoms, 396 k-points, 79 empty bands): 33 min on 4 vCPUs (AMD EPYC)."]}}